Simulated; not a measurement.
{"formula": "Ba2Pd4CuGe3", "space_group": "P-4m2", "property": "plasma frequency and Fermi velocity", "method": {"name": "r²SCAN", "program": "The DFT code and BoltzTraP2 26.3.1", "known_error": "In our tests on 28 metals, its plasma frequencies missed the measured ones by 13% in the median and were mostly too high, most of all in the magnets Fe and FeSn, at 1.7 and 2.6 times the measured."}, "notes": ["BoltzTraP2 interpolated the bands from 252 irreducible k-points. The sums over the Fermi surface are at 300 K, without spin–orbit coupling. The plasma frequency is Drude's, unscreened. All electrons are taken to have one mean free path λ, which isn't calculated. Correlations that make electrons heavier are left out."], "structure": {"cell": {"a": 4.462, "c": 10.416}, "sites": [["Ba", "2g", 0, 0.5, 0.2568], ["Pd", "1a", 0, 0, 0], ["Pd", "1b", 0.5, 0.5, 0], ["Pd", "2g", 0, 0.5, 0.6242], ["Cu", "1c", 0.5, 0.5, 0.5], ["Ge", "1d", 0, 0, 0.5], ["Ge", "2g", 0, 0.5, 0.8817]], "relaxed_in": "r²SCAN", "starting_structure": "a calculated one from the Alexandria database"}, "values": {"plasma_frequency_eV": 4.32, "rms_fermi_velocity_1e5_m_per_s": 5.4, "resistivity_times_mean_free_path_1e-16_ohm_m2": 14.6, "lowest_plasma_frequency_eV": 2.93, "highest_plasma_frequency_eV": 4.86, "resistivity_times_mean_free_path_along_best_axis_1e-16_ohm_m2": 11.4, "resistivity_times_mean_free_path_along_worst_axis_1e-16_ohm_m2": 32.5}, "ground_state": {"method": "r²SCAN", "program": "dft", "energy_above_hull_meV_per_atom": 73, "magnetic_order": "none"}, "notes_on_the_results": {"notes": ["The plasma frequency is 4.86 eV in the ab plane and 2.93 along c, with a root mean square of 4.32. On their own k-mesh, these sums have 0.51 states per eV and atom at the Fermi level.", "The resistivity times λ is 11.4 × 10⁻¹⁶ Ω m² in the ab plane and 32.5 along c, with a harmonic mean of 14.6."]}, "run_times": {"this_property": ["r²SCAN single point with band energies (10 atoms, 256 k-points, bands at 50 k-points): 27 s on 4 vCPUs (AMD EPYC).", "r²SCAN single point with band energies, 4 runs (10 atoms, 256 k-points): from 16 s (bands at 105 k-points) to 39 s (bands at 320 k-points) on 16 vCPUs (AMD EPYC), summing to 1.9 min.", "BoltzTraP2, band interpolation and Boltzmann transport, 3 runs (10 atoms, 8 bands): from 3 s (50 irreducible k-points) to 5 s (252 irreducible k-points) on 4 vCPUs (Intel Xeon), summing to 12 s.", "Together these used 33 vCPU-minutes."]}}